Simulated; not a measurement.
{"title": "Ta dissolved in Nb₂N", "series": ["Guests in Nb₂N, between the sites", "Guests in Nb₂N, on the Nb site", "Ta in conducting nitrides, between the sites", "Ta in conducting nitrides, on a metal's site"], "method": "Plane-wave PAW DFT in our DFT code, in a neutral periodic cell of the ideal crystal, of fixed size, at 0 K, with no zero-point energy or spin–orbit coupling. The learned potential PET-OMat-S 1.0 proposed starting structures, and gives none of the values. r²SCAN relaxed them with quicker settings: a 2×2×2 k-mesh, a smearing of 0.2 eV, coarser grids, larger cores for a host's late metals, and plane waves that fade out around 390 eV. r²SCAN's energies are single points at those structures, on a 6×6×6 mesh (interpolated from a coarser one) with that cutoff at 510 eV and a search for lower electronic and magnetic states, and are extrapolated from a smearing of 0.1 eV to none. PBEsol, RPBE and optB86b-vdW gave single points on the coarse mesh, with spin only where r²SCAN has moments and with those structures stretched to each one's own lattice, and take r²SCAN's correction for the mesh. Tantalum has 13 valence electrons.", "definitions": "A solution energy is that of putting one guest atom in the crystal, and is positive where that costs energy. The guest comes from body-centred cubic Ta. A removed host atom goes to a reservoir at either of two limits. Each is where the host meets that pure element (body-centred cubic Nb; N₂ gas) or, if that comes first, where the other element's vacancies cost nothing. Each method has its own limits, which are named as in r²SCAN. These are outer bounds, which ignore antisites, the host's other compounds and any that the guest would form. A relaxation volume is by how much the defect would swell the crystal at a fixed shape (which the bulk modulus also assumes), from the cell's pressure. The strain energy is roughly what that swelling would take off the solution energy, and hasn't been taken off. A route's highest saddle includes the making of any vacancy, and so is its activation energy in equilibrium, along its easiest direction. Routes and sites that aren't listed aren't compared, and may be lower.", "known_errors": "These solution energies haven't been checked against measurements. Interstitials' barriers in compounds haven't been checked against measurements. In compounds, activation energies were on average 51% off the measured ones, and 9 of 10 were too high. That misses our mark for the values. In tests, a final mesh 1.6 times as dense moved 9 solution energies by 0.03 eV on average (0.9% of their size, and 0.06 eV at most). Cells of twice the size moved 15 solution energies by 0.05 eV on average (1.4% of their size, and 0.19 eV at most). VASP in our DFT code's place moved 9 solution energies by 0.01 eV on average (0.3% of their size, and 0.03 eV at most).", "doubts": ["Some of these results are doubtful; see the notes after them."], "host": {"name": "Nb₂N", "structure": "ε-Fe₂N type, a hexagonal metal with half its octahedral holes filled", "space_group": "P-31m (162)", "r²SCAN lattice constants, Å": [5.304, 5.304, 4.977], "r²SCAN bulk modulus, GPa": 270, "supercell": "108 sites, at least 11.72 Å from their images", "formation energy, eV per atom": {"r²SCAN": -1.05, "PBEsol": -1.07, "RPBE": -0.81, "optB86b-vdW": -1.05}, "r²SCAN mean Bader charges, e": {"Nb": 0.89, "N": -1.78}, "r²SCAN chemical potentials, in eV from the pure elements'": {"Nb-rich": {"Nb": 0.0, "N": -3.15}, "N-rich": {"Nb": -1.58, "N": 0.0}}}, "sites": {"on the Nb site": {"solution energy, eV": {"against pure Nb": {"r²SCAN": 0.01, "PBEsol": 0.0, "RPBE": 0.02, "optB86b-vdW": 0.01}, "Nb-rich": {"r²SCAN": 0.01, "PBEsol": 0.0, "RPBE": 0.02, "optB86b-vdW": 0.01}, "N-rich": {"r²SCAN": -1.56, "PBEsol": -1.61, "RPBE": -1.2, "optB86b-vdW": -1.57}}, "agreement": "r²SCAN, PBEsol, RPBE and optB86b-vdW put its value against pure Nb from 0.00 to 0.02 eV.", "in r²SCAN": {"guest's nearest atoms' distances, Å": {"N": [2.15, 2.15, 2.15]}, "guest's Bader charge, e": 0.87, "guest's Bader volume, Å³": 15.9, "guest's moment, μB": 0.0, "relaxation volume, Å³": -0.3, "those distances in the perfect crystal, Å": {"N": [2.16, 2.17, 2.17]}, "guest's distance from the site, Å": 0.01, "largest move of a host atom, Å": 0.02, "strain energy of the fixed cell, eV": 0.0, "atoms around the guest (x y z from it, Å)": "N -0.88 1.53 1.22; N -0.88 -1.52 -1.25; N 1.75 0.00 -1.25; Nb 0.88 -1.52 2.45; Nb -1.77 0.00 2.46; Nb 0.89 1.54 2.46; Nb 2.65 -1.53 0.00; Nb 0.00 -3.06 0.00; Nb -2.65 -1.52 0.00; Nb 2.65 1.54 0.00; Nb 0.88 -1.52 -2.51; Nb 0.88 1.54 -2.51; Nb -1.77 0.01 -2.51; Nb 0.00 3.07 -0.01; Nb -2.66 1.53 -0.01"}}, "added, as an interstitial": {"solution energy, eV": {"r²SCAN": 7.85, "PBEsol": 7.83, "RPBE": 7.67, "optB86b-vdW": 7.61}, "agreement": "r²SCAN, PBEsol, RPBE and optB86b-vdW put it from 7.61 to 7.85 eV, a spread of 3% of r²SCAN's value.", "in r²SCAN": {"form": "The guest is on a site of Nb, 0.1 Å from its centre. Empty or shared site: Nb (3.1 Å from the guest). An atom of Nb (3.0 Å from the guest) lies off the sites, 2.07 Å from an atom of N. An atom of Nb (3.2 Å from the guest) lies off the sites, 2.37 Å from an atom of N.", "guest's nearest atoms' distances, Å": {"N": [2.13, 2.16, 2.17]}, "guest's Bader charge, e": 0.97, "guest's Bader volume, Å³": 15.9, "guest's moment, μB": 0.0, "relaxation volume, Å³": 19.6, "atoms around the guest (x y z from it, Å)": "N -1.80 0.01 -1.15; N 0.85 -1.46 1.34; N 0.82 1.54 1.30; Nb -2.74 -1.00 0.60; Nb 2.64 -1.47 0.08; Nb 1.80 0.08 -2.44; Nb -0.90 1.67 -2.36; Nb 2.62 1.58 0.07; Nb 1.73 0.05 2.58; Nb -0.03 3.11 0.09; Nb -0.95 1.54 2.56; Nb -0.91 -1.49 2.64; Nb -1.82 -2.36 -1.12; Nb -2.72 1.68 0.05; Nb -0.90 -1.04 -2.90; Nb 0.15 -3.19 0.27", "strain energy of the fixed cell, eV": 0.22}}}, "compared": {"Nb-rich": {"lowest of these sites": {"r²SCAN": "Nb site", "PBEsol": "Nb site", "RPBE": "Nb site", "optB86b-vdW": "Nb site"}, "each route's highest saddle over the guest on its lowest site, eV": {"as an interstitial": {"r²SCAN": 8.56, "PBEsol": 8.59, "RPBE": 8.33, "optB86b-vdW": 8.34}, "by Nb vacancies": {"r²SCAN": 6.37, "PBEsol": 6.65, "RPBE": 5.93, "optB86b-vdW": 6.45}}, "lowest of these routes": {"r²SCAN": "by Nb vacancies", "PBEsol": "by Nb vacancies", "RPBE": "by Nb vacancies", "optB86b-vdW": "by Nb vacancies"}}, "N-rich": {"lowest of these sites": {"r²SCAN": "Nb site", "PBEsol": "Nb site", "RPBE": "Nb site", "optB86b-vdW": "Nb site"}, "each route's highest saddle over the guest on its lowest site, eV": {"as an interstitial": {"r²SCAN": 10.14, "PBEsol": 10.2, "RPBE": 9.55, "optB86b-vdW": 9.91}, "by Nb vacancies": {"r²SCAN": 4.79, "PBEsol": 5.04, "RPBE": 4.71, "optB86b-vdW": 4.87}}, "lowest of these routes": {"r²SCAN": "by Nb vacancies", "PBEsol": "by Nb vacancies", "RPBE": "by Nb vacancies", "optB86b-vdW": "by Nb vacancies"}}}, "notes_on_the_results": {"doubts": ["With the quicker settings r²SCAN also found a structure 0.23 eV under the lowest interstitial, in which the defect has come apart or disordered the host. It isn't counted.", "The route as an interstitial has doubts, which its own record lists."]}, "run_times": ["r²SCAN relaxation of the perfect supercell, in our DFT code (108 atoms): 61 s on 16 vCPUs (AMD EPYC).", "r²SCAN single points at the full cutoff, on the fine mesh with a search for lower electronic states, and on the coarse mesh, in our DFT code, 8 runs (108 to 109 atoms): 679 to 1,492 s each on 16 vCPUs (AMD EPYC, Intel Xeon).", "single points in PBEsol, RPBE, optB86b-vdW, in our DFT code, 3 runs (108 to 109 atoms): 146 to 3,369 s each on 8 vCPUs (AMD EPYC, Intel Xeon).", "relaxations of a reference crystal or molecule in each functional, in our DFT code, 8 runs (1 to 9 atoms): 5 to 87 s each on 8 vCPUs (AMD EPYC).", "a search for single sites' forms with the learned potential PET-OMat-S 1.0, which only proposes structures (108 atoms): 84 s on 4 vCPUs (AMD EPYC).", "r²SCAN relaxations of one site, in our DFT code (108 atoms): 231 s on 8 vCPUs (AMD EPYC).", "a search for forms and paths with the learned potential PET-OMat-S 1.0, which only proposes structures, 2 runs (109 atoms): 1,671 to 4,909 s each on 8 vCPUs (AMD EPYC, Intel Xeon).", "a stretch of the search for the lowest path, which is many r²SCAN relaxations and elastic bands, in our DFT code, 10 runs (109 atoms): 12 to 6,456 s each on 16 vCPUs (AMD EPYC, Intel Xeon).", "r²SCAN single points at the full cutoff, on the fine mesh with a search for lower electronic states, and on the coarse mesh, in our DFT code (109 atoms): 795 s on 32 vCPUs (Intel Xeon)."]}